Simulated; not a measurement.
{"formula": "InTaO4", "space_group": "I4_1md", "property": "band gap under pressure", "method": {"name": "r²SCAN, from cells of slightly less and more volume with the shape and atoms relaxed, at 0 K", "program": "dft", "known_error": "In our tests of r²SCAN on nine mostly stiff crystals without moments, the gap's dE/d ln V was on average 1.0 eV from the measured one and its dE/dP 7 meV per GPa, though a soft crystal's error per GPa can be many times that."}, "notes": ["The slopes leave out spin–orbit coupling, which can change them.", "The remaining notes are on the crystal's structure and ground state.", "In a wide-gap oxide of Ti, V, Nb, Ta, Mo or W, the gap in r²SCAN is typically 0 to 15% below the measured edge of absorption, by our tests."], "caution": "The crystal's structure or ground state is in some doubt; see the notes after the results.", "values": {"gap_slope_with_pressure_meV_per_GPa": 13.1, "gap_slope_with_log_volume_eV": -2.75, "least_direct_gap_slope_with_log_volume_eV": -2.75, "hydrostatic_bulk_modulus_GPa": 211}, "measured": ["Measured on InTaO4 (wolframite, P2/c): bulk modulus 179 GPa.", "Measured on TaInO4 (P2/c): bulk modulus 179 GPa (powder, X-ray diffraction under pressure)."], "structure": {"cell": {"a": 6.779, "c": 6.429}, "sites": [["In", "4a", 0, 0, 0], ["Ta", "4a", 0, 0, 0.4913], ["O", "8b", 0, 0.1941, 0.2743], ["O", "8b", 0, 0.1989, 0.7317]], "relaxed_in": "r²SCAN", "starting_structure": "a calculated one from the Alexandria database"}, "ground_state": {"method": "r²SCAN", "program": "dft", "energy_above_hull_meV_per_atom": 64, "band_gap_eV": 3.3, "band_gap_with_spin_orbit_eV": 3.29, "magnetic_order": "none"}, "notes_on_the_results": {"notes": ["With 2% less and more volume (steps of 0.02 in ln V), and the shape and atoms relaxed, the pressure changes by +4.41 and −4.01 GPa, which is a bulk modulus of 211 GPa. Each 1% of volume changes a by 0.38% and c by 0.23%.", "The r²SCAN gap changes by +54 meV when squeezed and by −56 meV when stretched, so dE/d ln V is −2.75 eV and dE/dP is 13.1 meV per GPa.", "The gap stays direct, so the least direct gap has nearly the same slope.", "The remaining notes are on the crystal's structure and ground state.", "The crystal lies 64 meV per atom above another structure of this formula, a measured one (COD 4329321) in space group P2/c."]}, "run_times": {"this_property": ["r²SCAN relaxation in a fixed cell, 5 runs (12 atoms, 256 k-points): from 7 s (1 step) to 14 s (5 steps) on 16 vCPUs (AMD EPYC), summing to 53 s.", "r²SCAN single point with band energies, 3 runs (12 atoms, 4×4×4 k-mesh, bands at 38 k-points): 12 to 13 s each on 4 vCPUs (AMD EPYC), summing to 38 s.", "Together these used 17 vCPU-minutes."]}}